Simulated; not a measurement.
{"formula": "C14H13N3O3S", "space_group": "P2_1", "property": "relaxed structure and formation energy", "method": {"name": "r²SCAN+rVV10", "program": "dft", "known_error": "On molecular and organic crystals with hydrogen in our tests, none with a Hubbard U, it put 14 formation energies 0.1 eV per atom below their measured enthalpies, and made volumes 5% too small, on average. Its competing phases and elements may have used any of our builds. Put on one zero, their energies agreed within 0.13 meV per atom in nine of ten, but about one magnetic run in fifty ended in another state."}, "notes": ["The hull is built from a list of measured and predicted phases of these elements, in the same method. Most of those were relaxed by a learned potential and then loosely by DFT, which in a few left the potential's cell as it was.", "The formation energy leaves out zero-point energy, which matters with so much hydrogen, and in our tests those of compounds rich in N–H bonds lay 0.06 to 0.19 eV per atom below their measured enthalpies.", "The cohesive energy is relative to free atoms, and not to free molecules.", "An organic compound can lie far above the hull and still keep, since its bonds change only over high barriers.", "The groups are judged by their atoms' distances, and leave out bonds to metals.", "A label such as C1 counts that element's sites, in the structure's order.", "The formation energy is relative to graphite, H₂ molecules, O₂ molecules, N₂ molecules and orthorhombic S₈.", "Our list of phases has no other structure of this formula, so none was compared.", "In a crystal of molecules, the gap in r²SCAN+rVV10 was typically 35 to 45% narrower than by G₀W₀ in our tests."], "structure": {"cell": {"a": 10.815, "b": 5.665, "c": 11.898, "beta": 116.91}, "sites": [["C", "2a", 0.064, -0.0335, 0.1266], ["C", "2a", 0.0645, 0.1435, 0.2079], ["C", "2a", 0.1119, 0.1651, 0.6431], ["C", "2a", 0.1282, 0.1222, 0.5353], ["C", "2a", 0.1676, 0.3146, 0.2505], ["C", "2a", 0.1676, 0.9605, 0.0879], ["C", "2a", 0.1742, 0.0201, 0.7488], ["C", "2a", 0.207, 0.9317, 0.5294], ["C", "2a", 0.2501, 0.8317, 0.7402], ["C", "2a", 0.2701, 0.1328, 0.1285], ["C", "2a", 0.2705, 0.3112, 0.2102], ["C", "2a", 0.2667, 0.7843, 0.6333], ["C", "2a", 0.3538, 0.5686, 0.6523], ["C", "2a", 0.3759, 0.5, 0.2488], ["H", "2a", 0.0182, 0.3358, 0.9075], ["H", "2a", 0.0181, 0.6494, 0.7645], ["H", "2a", 0.0528, 0.3168, 0.6462], ["H", "2a", 0.0802, 0.2416, 0.4559], ["H", "2a", 0.1688, 0.821, 0.0259], ["H", "2a", 0.1662, 0.454, 0.3125], ["H", "2a", 0.1661, 0.0589, 0.8343], ["H", "2a", 0.2215, 0.9001, 0.4462], ["H", "2a", 0.3504, 0.1259, 0.098], ["H", "2a", 0.3911, 0.4822, 0.0858], ["H", "2a", 0.3856, 0.5605, 0.4229], ["H", "2a", 0.4867, 0.7467, 0.3803], ["H", "2a", 0.4978, 0.6937, 0.1918], ["O", "2a", 0.256, 0.4841, 0.8907], ["O", "2a", 0.3832, 0.4886, 0.5697], ["O", "2a", 0.4634, 0.7273, 0.9587], ["N", "2a", 0.396, 0.4689, 0.7662], ["N", "2a", 0.4146, 0.6137, 0.3563], ["N", "2a", 0.4291, 0.5554, 0.1726], ["S", "2a", 0.3468, 0.6187, 0.8548]], "relaxed_in": "r²SCAN+rVV10", "before_relaxation": {"source": "a measured one from the Crystallography Open Database", "space_group": "P2_1", "cell": {"a": 10.962, "b": 5.871, "c": 12.021, "beta": 116.75}, "sites": [["C", "2a", 0.0671, 0, 0.1256], ["C", "2a", 0.0678, 0.169, 0.2045], ["C", "2a", 0.1232, 0.1498, 0.6381], ["C", "2a", 0.1354, 0.1024, 0.5311], ["C", "2a", 0.1675, 0.3335, 0.2455], ["C", "2a", 0.1688, 0.9931, 0.0868], ["C", "2a", 0.1846, 0.0138, 0.7425], ["C", "2a", 0.2103, 0.9155, 0.5252], ["C", "2a", 0.2561, 0.8282, 0.7347], ["C", "2a", 0.269, 0.1585, 0.1265], ["C", "2a", 0.27, 0.3306, 0.2066], ["C", "2a", 0.2708, 0.7773, 0.6288], ["C", "2a", 0.3557, 0.5663, 0.6486], ["C", "2a", 0.3743, 0.5129, 0.2451], ["H", "2a", 0, 0.3944, 0.902], ["H", "2a", 0.001, 0.6814, 0.768], ["H", "2a", 0.076, 0.2714, 0.643], ["H", "2a", 0.094, 0.2044, 0.467], ["H", "2a", 0.165, 0.8744, 0.026], ["H", "2a", 0.171, 0.4454, 0.307], ["H", "2a", 0.184, 0.0554, 0.821], ["H", "2a", 0.221, 0.8784, 0.455], ["H", "2a", 0.345, 0.1544, 0.107], ["H", "2a", 0.385, 0.5124, 0.093], ["H", "2a", 0.395, 0.5704, 0.406], ["H", "2a", 0.472, 0.7314, 0.375], ["H", "2a", 0.483, 0.6864, 0.185], ["O", "2a", 0.2564, 0.495, 0.8806], ["O", "2a", 0.3851, 0.4867, 0.5677], ["O", "2a", 0.4624, 0.722, 0.9513], ["N", "2a", 0.3982, 0.4724, 0.7622], ["N", "2a", 0.4164, 0.613, 0.3538], ["N", "2a", 0.4235, 0.5746, 0.169], ["S", "2a", 0.3481, 0.6205, 0.8478]]}}, "values": {"formation_energy_eV_per_atom": -0.203, "energy_above_hull_meV_per_atom": 204, "cohesive_energy_eV_per_atom": 5.04, "band_gap_eV": 3.54, "gap_is_direct": false, "least_direct_gap_eV": 3.7, "density_g_per_cm3": 1.55, "volume_Å3_per_atom": 9.56, "magnetic_order": "none", "covalent_groups_of_non_metals_per_formula_unit": {"C7H9N2": 1, "C7H4NO3S": 1}, "dimensions_of_bonding": 0, "is_polar": true, "nearest_neighbours_Å": {"H–N": 1.01, "C–H": 1.08, "C–O": 1.25, "C–N": 1.31, "C–C": 1.38, "O–S": 1.44}, "neighbours": {"C1, C2, C3, C4, C5, C6, C7, C8 and C10": "1 H at 1.08 to 1.09 Å and 2 C at 1.38 to 1.40 Å (C–C–C 117 to 121°)", "C9": "2 C at 1.38 and 1.39 Å (123° apart) and 1 S at 1.77 Å", "C11 and C12": "3 C at 1.39 to 1.50 Å", "C13": "1 O at 1.25 Å, 1 N at 1.34 Å and 1 C at 1.50 Å", "C14": "2 N at 1.31 and 1.32 Å (120° apart) and 1 C at 1.48 Å", "H1, H2, H3, H4, H5, H6, H7, H8 and H9": "1 C at 1.08 to 1.09 Å", "H10": "1 N at 1.01 Å, facing 1 O at 2.11 Å (N–H···O 152°)", "H11 and H12": "1 N at 1.02 to 1.03 Å, facing 1 O at 1.81 to 1.86 Å (N–H···O 164 to 178°)", "H13": "1 N at 1.03 Å, facing 1 N at 1.87 Å (N–H···N 171°)", "O1 and O3": "1 S at 1.44 to 1.45 Å", "O2": "1 C at 1.25 Å", "N1": "1 C at 1.34 Å and 1 S at 1.62 Å (C–N–S 112°)", "N2 and N3": "2 H at 1.01 to 1.03 Å (117 to 118° apart) and 1 C at 1.31 to 1.32 Å", "S": "2 O at 1.44 and 1.45 Å (115° apart), 1 N at 1.62 Å and 1 C at 1.77 Å"}, "lowest_mixture_of_other_formulas": [{"formula": "C", "share_of_atoms": 0.397}, {"formula": "(NH4)2CO3·H2O", "space_group": "Pnma", "share_of_atoms": 0.25, "formation_energy_eV_per_atom": -0.855, "structure_is_from": "OQMD"}, {"formula": "(NH4)2S", "space_group": "Fm-3m", "share_of_atoms": 0.243, "formation_energy_eV_per_atom": -0.377, "structure_is_from": "OQMD"}, {"formula": "(NH4)2SO4", "space_group": "Pna2_1", "share_of_atoms": 0.11, "formation_energy_eV_per_atom": -0.92, "structure_is_from": "the Materials Project"}], "energy_above_that_mixture_meV_per_atom": 204}, "measured": ["The calculation began from the structure of COD 4513470 (Kamali et al., Crystal Growth & Design, 2015, doi:10.1021/acs.cgd.5b00529)."], "notes_on_the_results": {"notes": ["DFT reaches this structure both by itself and after a learned potential has taken the relaxation's first steps. No distortion of lower symmetry was looked for, except any that an order of spins or orbitals brings, so the crystal may be unstable against one.", "Its volume ends 6% smaller than in the measured structure from which it began. The calculation leaves out thermal and zero-point expansion.", "The strongest bonds, judged by their lengths, form separate C₇H₉N₂ and C₇H₄O₃NS groups, and the shortest contact between those is H–O at 1.81 Å. Between atoms other than H it is O–N at 2.80 Å.", "No moments survive from a start with parallel spins.", "The band gap is indirect, from the zone-boundary point k = (0.5, 0, −0.5) to the zone-boundary point k = (0, 0.5, 0). The least direct gap lies at the zone-boundary point k = (0, 0.5, 0). Here k is in the reciprocal axes of the conventional cell."]}, "run_times": {"relaxation_and_ground_state": ["The learned potential PET-MAD, first guess at the structure, which DFT may not use (68 atoms): 38 s on 4 vCPUs (AMD EPYC).", "r²SCAN+rVV10 single point, 2 runs (68 atoms, 16 k-points, spin-polarised): 16 to 17 s each on 16 vCPUs (AMD EPYC).", "r²SCAN+rVV10 relaxation, 4 runs (68 atoms): from 22 s (12 k-points, 8 steps) to 38 s (16 k-points, 14 steps) on 16 vCPUs (AMD EPYC), summing to 1.8 min.", "r²SCAN+rVV10 single point with band energies, 2 runs (68 atoms, 16 k-points): 31 s (bands at 55 k-points) and 33 s (bands at 36 k-points) on 16 vCPUs (AMD EPYC).", "Together these used 58 vCPU-minutes."]}}